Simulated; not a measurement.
{"formula": "Hf3O3N2", "space_group": "Cmc2_1", "property": "spin–orbit splittings at the band edges", "method": {"name": "r²SCAN with spin–orbit coupling", "program": "dft", "known_error": "In our tests on 11 semiconductors with no atom heavier than tellurium, r²SCAN's split-off energies were typically 5% under the measured ones (in Carrier and Wei, arXiv:cond-mat/0403409), while its gaps are usually too narrow, and its spin splittings have had only one test against measurement (Sakano et al., arXiv:1205.3005)."}, "notes": ["The bands, and so the gap, were made self-consistent with spin–orbit coupling, with no atom moved.", "Coordinates of k are in the reciprocal axes of the conventional cell.", "The remaining notes are on the crystal's structure and ground state.", "The gap in r²SCAN is typically 20 to 30% too narrow, by our tests."], "structure": {"cell": {"a": 3.939, "b": 10.621, "c": 10.708}, "sites": [["Hf", "4a", 0, 0.1362, 0], ["Hf", "4a", 0, 0.1363, 0.3851], ["Hf", "4a", 0, 0.1847, 0.6949], ["O", "4a", 0, 0.0438, 0.5631], ["O", "4a", 0, 0.2455, 0.2066], ["O", "4a", 0, 0.309, 0.8646], ["N", "4a", 0, 0.0475, 0.8316], ["N", "4a", 0, 0.294, 0.5213]], "relaxed_in": "r²SCAN", "starting_structure": "a calculated one from the Alexandria database"}, "values": {"r²SCAN_gap_without_the_coupling_eV": 3.73, "r²SCAN_gap_with_the_coupling_eV": 3.71, "valence_top_at": "near k = (0.17, 1, 0)", "conduction_bottom_at": "zone-boundary point k = (0, 1, 0)", "valence_spin_splitting_meV": 29, "conduction_spin_splitting_meV": 0, "conduction_spin_splitting_coefficient_α_eV_Å": 0.08}, "ground_state": {"method": "r²SCAN", "program": "dft", "energy_above_hull_meV_per_atom": 89, "magnetic_order": "none"}, "notes_on_the_results": {"notes": ["Without the coupling, neither edge is a threefold level that lies clear of the other bands, so no split-off energy is given.", "Spins at the valence edge: the band's two branches lie 29 meV apart, with their spins along [0 1 0]. The edge is a valley away from the k-points at which time reversal makes them meet, so it has no linear coefficient. Of such points the band comes nearest to the edge at the zone-boundary point k = (0, 1, 0), 82 meV lower, near which its branches part by 2αk, with α of 0.31 eV Å along [1 0 0] and next to nothing across it.", "Spins at the conduction edge: the band's two branches lie within 1 meV of each other. Near the zone-boundary point k = (0, 1, 0) they part by 2αk, with a linear coefficient α of 0.08 eV Å along [0 1 0], under 0.05 along [1 0 0], and next to nothing at right angles to both. The spins keep mostly to one axis, along [1 0 0]. Their component along it makes up 90% of their squared length, with each direction of k weighted by its splitting squared. Rashba's pattern makes up 80% of the spins' squared length, with the same weights.", "The remaining notes are on the crystal's structure and ground state.", "The crystal lies 89 meV per atom above another structure of this formula, one from our own calculations in space group Cmc2_1 too but with its atoms arranged differently."]}, "run_times": {"this_property": ["r²SCAN+SOC single point with band energies (16 atoms, 48 k-points, with a search for the band edges over many further k-points): 76 s on 16 vCPUs (AMD EPYC)."]}}